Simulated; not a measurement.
{"formula": "Zr3Co2CuAl3", "space_group": "P-62m", "property": "orbital make-up of the electronic states", "method": {"name": "r²SCAN, with Löwdin's projections of the states", "program": "our DFT code", "known_error": "In our tests on 61 crystals, our DFT code and VASP agreed within 0.05 eV on a centre and 1 point on a share nine times in ten, but another choice of orbitals often changes a share by 10 to 60% of itself, and typically moves a centre by 0.1 eV, or by 0.3 for an early metal's d and 0.7 for a metal's p."}, "notes": ["Our DFT code projects the states on free atoms' orbitals, made orthogonal by Löwdin's method, and our own script averages over energy, so counts and shares are approximate.", "A shell's centre is the mean energy of the middle 80% of its filled states, over all its element's atoms, and its marks are the means around their 10% and 90% points. Its count includes its share of the bonds, so a formally empty shell has one too.", "Energies are from the Fermi level, and states are counted down to −12 eV, or −17 for Zr 4d and Al 3p. A shell may have gaps between its marks, so its centre is a mean and needn't be a level. Weight in a distant band can pull a mark far out, and the centre too.", "Densities of states are of both spins, and are converged to about 5%, except beside narrow peaks and in dips. Those at the Fermi level are averaged over about 0.1 eV, so beside a steep edge they take in its tail.", "The rest of the states lies in shells that aren't named, such as most elements' outer s, or in no orbital, as between the atoms. Most metals' empty p shells aren't projected on, so their neighbours' counts and shares take in part of that weight.", "The remaining notes are on the crystal's structure and ground state.", "r²SCAN can give a metal moments that are too large, or that the real one lacks, and can choose the wrong order."], "values": {"filled_shells": {"Zr 4d": {"electrons_per_atom": 3.2, "centre_eV": -2.24, "lower_mark_eV": -4.9, "upper_mark_eV": -0.6}, "Co 3d": {"electrons_per_atom": 7.8, "centre_eV": -2.1, "lower_mark_eV": -3.3, "upper_mark_eV": -0.9}, "Cu 3d": {"electrons_per_atom": 9.7, "centre_eV": -4.12, "lower_mark_eV": -4.9, "upper_mark_eV": -3.1}, "Al 3p": {"electrons_per_atom": 2.5, "centre_eV": -2.94, "lower_mark_eV": -6.2, "upper_mark_eV": -0.7}}, "states_at_the_fermi_level_per_eV_per_atom": 0.23, "mean_states_per_eV_per_atom_in_ranges_from_the_fermi_level": {"−1.5 to 0 eV": 0.77, "−0.3 to 0 eV": 0.34, "0 to 0.3 eV": 0.24, "0 to 1.5 eV": 0.59}, "shares_at_the_fermi_level_percent": {"Zr 4d": 44, "Co 3d": 21, "Al 3p": 16, "Cu 3d": 2, "the rest": 17}, "states_at_the_fermi_level_per_eV_per_atom_of_its_element": {"Zr 4d": 0.31, "Co 3d": 0.22, "Cu 3d": 0.042, "Al 3p": 0.11}}, "structure": {"cell": {"a": 7.062, "c": 3.348}, "sites": [["Zr", "3f", 0.4072, 0, 0], ["Co", "2d", "1/3", "2/3", 0.5], ["Cu", "1a", 0, 0, 0], ["Al", "3g", 0.7426, 0, 0.5]], "relaxed_in": "r²SCAN", "starting_structure": "a calculated one from the Open Quantum Materials Database"}, "ground_state": {"method": "r²SCAN", "program": "our DFT code", "energy_above_hull_meV_per_atom": 0, "magnetic_order": "antiferromagnetic"}, "repeats": [{"of": "the analysis of the shells", "report": ["Our own script projected VASP's r²SCAN states of our DFT code's structure on free atoms' orbitals, made orthogonal by Löwdin's method, so counts and shares are approximate.", "Filled states per atom, of the shells that this analysis covers, with their centre, and in brackets their mean energies around the 10% and the 90% mark: Zr 4d, 3.2 electrons at −2.25 eV (−4.89 to −0.57); Co 3d, 7.8 electrons at −2.11 eV (−3.31 to −0.92); Cu 3d, 9.7 electrons at −4.13 eV (−4.94 to −3.11); Al 3p, 2.5 electrons at −2.94 eV (−6.26 to −0.70).", "Energies are from the Fermi level, and states are counted down to −12 eV, or −17 for Zr 4d and Al 3p. A shell may have gaps between its marks, and a little weight in a distant band can pull either one far out."]}, {"of": "the analysis of the Fermi level", "report": ["Our own script projected VASP's r²SCAN states of our DFT code's structure on free atoms' orbitals, made orthogonal by Löwdin's method, so counts and shares are approximate.", "States at the Fermi level, per eV and per atom of each element: Zr 4d 0.302, Co 3d 0.211, Cu 3d 0.041 and Al 3p 0.110. So the states there are 44% Zr 4d, 21% Co 3d, 2% Cu 3d, 16% Al 3p and 18% in other orbitals.", "All the states, of both spins, per eV and atom: 0.229 at the Fermi level. Below it they average 0.343 over 0.3 eV and 0.773 over 1.5 eV, and above it 0.241 and 0.585.", "Within 1.5 eV of the Fermi level, and averaged over about 0.1 eV, that density is highest (1.21) at the upper end of that range. It is lowest (0.23) at the Fermi level."]}], "notes_on_the_results": {"notes": ["Within 1.5 eV of the Fermi level the density of states, per eV and atom and averaged over about 0.1 eV, is highest (1.23) at −1.40 eV. Within 1.5 eV of the Fermi level it is lowest (0.23) at the Fermi level."]}, "run_times": {"this_property": ["Our DFT code, r²SCAN single point with density of states (9 atoms, 396 k-points, 2,420-point k-mesh for the density of states, spin-polarised): 70 s on 16 vCPUs (AMD EPYC)."]}}